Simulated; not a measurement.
{"formula": "Cs3MnO4", "space_group": "Imm2", "property": "magnetocrystalline anisotropy and orbital moments", "method": {"name": "r²SCAN with spin–orbit coupling, in the projected form, by second variation", "program": "dft", "known_error": "Our tests hardly cover such a crystal, and so don't give its error. r²SCAN has no unique form for spins that can tilt. On 60 random magnets with small cells, in the DFT code but with older PAW data and coarser k-meshes, the spin–orbit part in its multicollinear form, which we trust less, differed from the projected form's by a median of 21%, and had the other sign for 6. In the projected form, second variation came within 10% of self-consistent runs for 56 of the 58 of those that had both."}, "notes": ["These values belong to the calculated collinear order, which may well not be the real one, and another order would have others.", "The anisotropy is for 0 K, and includes the dipolar energy. We haven't tested the orbital moments against measurements.", "An element's sites are numbered as they come in the structure.", "The remaining notes are on the crystal's structure and ground state.", "In our tests on oxides, the gap in r²SCAN with a U missed measured ones by 0.5 eV on average, and was about as often too wide as too narrow.", "r²SCAN+U can choose the wrong magnetic order, or give one to a crystal that really has none."], "caution": "Some of these results are doubtful; see the notes after them.", "values": {"anisotropy_constant_MJ_per_m3": 0.0064, "anisotropy_energy_meV_per_magnetic_atom": 0.0075, "easy_axis": "a", "hard_axis": "c", "direction_is_clear_of_the_known_error": false, "spin_magnetisation_T": 0.12, "orbital_moments_μB": {"spins along a": {"Mn": -0.022, "O1": -0.001, "O2": 0.003}, "spins along b": {"Mn": -0.022, "O1": 0.004, "O2": -0.001}}}, "structure": {"cell": {"a": 6.317, "b": 8.826, "c": 6.728}, "sites": [["Cs", "2a", 0, 0, 0], ["Cs", "4d", 0, 0.2401, 0.5094], ["Mn", "2b", 0, 0.5, 0.9607], ["O", "4c", 0.2829, 0, 0.3119], ["O", "4d", 0, 0.3404, 0.1009]], "relaxed_in": "r²SCAN+U (U = 1.7 eV on Mn)", "starting_structure": "a calculated one, made by putting other elements into a structure from the Materials Project or the Crystallography Open Database and relaxing it with the learned potential PET-OMat"}, "ground_state": {"method": "r²SCAN+U", "program": "dft", "energy_above_hull_meV_per_atom": 32, "magnetic_order": "ferromagnetic", "kind_of_order_is_decided_in_this_method": false}, "notes_on_the_results": {"notes": ["These values may be far off, even in sign, since it is an insulator whose Mn has 2 of one spin's d orbitals, and none of the other's, over 80% full.", "Spin–orbit coupling is added to the collinear state by second variation. In r²SCAN the spin moments within atomic spheres are Mn 1.47, O1 0.05, O2 0.04 μB. This calculation leaves out the U, so its moments and gap differ from the ground state's. Without spin–orbit coupling, and on a rough k-mesh, the gap is about 2.1 eV.", "The easiest direction comes out as a. Spins along b cost 0.0075 meV per magnetic atom more, and along c, the hardest, 0.0168. The barrier between the first two is K = 0.0064 MJ/m³, to within about 0.0004 from the k-points and their smearing. K is less than semilocal functionals usually miss by in an insulator, so which direction is easier isn't settled.", "In meV per magnetic atom, the energy along b less that along a is made of +0.0071 from spin–orbit coupling in second variation and +0.0004 from the dipolar fields between the atoms (without a sample's shape). Half the change in each element's spin–orbit energy is Cs +0.0023, Mn +0.0039, O +0.0008. That splits what two elements cause together equally between them, and would add up to the first part if second order were exact.", "Orbital moments are means over a site's atoms, projected on orthogonalised (Löwdin) atomic orbitals, in second variation, and positive where parallel to the atom's spin.", "The anisotropy field 2|K|/M would be 0.130 T and the hardness 0.72, but no field, magnetic hardness or energy product is given as a value, since K's sign isn't settled.", "The dipolar part is summed over the spin density of the run without spin–orbit coupling. It leaves out each atom's field on itself, taking an atom to be all the points that lie nearest to it. With touching spheres as the atoms, it would be +0.0011 meV per magnetic atom, in place of +0.0004.", "In its projected form, r²SCAN sees the spin density only along the direction that is being tested, so a tilt of the spins away from that direction has no exchange field.", "The finest k-mesh has 512 points, with a smearing of 0.05 eV. The directions are compared by their free energies at that smearing. The PAW data and the cutoff, of 594 eV, are the defaults of the DFT code.", "The remaining notes are on the crystal's structure and ground state.", "The crystal lies 32 meV per atom above another structure of this formula, one built by analogy with a form of Cs₃NbO₄, in space group Pnma.", "The magnetic order is undecided, since the lowest states are too close to rank with confidence.", "The gap depends on the order: in r²SCAN+U and on the same k-points, another state, with opposed spins and no net moment, has a gap that is 0.09 eV wider."]}, "run_times": {"this_property": ["r²SCAN single point (8 atoms, 4×4×4 k-mesh, spin-polarised): 10 s on 4 vCPUs (Intel Xeon).", "NumPy and SciPy, dipolar sum over the spin density: 4 s on 4 vCPUs (Intel Xeon).", "r²SCAN single point with force-theorem magnetic anisotropy, continued from the converged state (8 atoms, 4×4×4 k-mesh, 8×8×8 k-mesh for the non-self-consistent bands, spin-polarised): 93 s on 4 vCPUs (Intel Xeon).", "Together these used 7.1 vCPU-minutes."]}}